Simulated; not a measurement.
{"formula": "CaVTeO6", "space_group": "P-31c", "property": "lattice thermal conductivity", "of": {"temperature_K": 300}, "method": {"name": "the phonons' Boltzmann equation with three-phonon, four-phonon and isotope scattering but none by spins, and wave-like tunnelling between branches, on forces from r²SCAN", "program": "The DFT code, phono3py 4.13 and FourPhonon 1.3, with our own scripts for the force constants", "known_error": "In our tests near 300 K, some in PBEsol, crystals that were too anharmonic for this method or had imaginary modes came out at 0.3 to 4 times the measured value."}, "notes": ["The crystal is taken as perfectly ordered, and any mixing of its elements on one kind of site, as in a solid solution, would usually lower the conductivity, and greatly if their masses differ widely.", "Wavevectors q are in the reciprocal axes of the conventional cell.", "The values leave out spin–orbit coupling.", "The remaining notes are on the crystal's structure and ground state.", "r²SCAN can choose the wrong magnetic order, or give one to a crystal that really has none."], "caution": "Some of these results are doubtful; see the notes after them.", "structure": {"cell": {"a": 5.126, "c": 10.03}, "sites": [["Ca", "2b", 0, 0, 0], ["V", "2c", "1/3", "2/3", 0.25], ["Te", "2d", "2/3", "1/3", 0.25], ["O", "12i", 0.0008, 0.3758, 0.6437]], "relaxed_in": "r²SCAN", "starting_structure": "a calculated one from the Alexandria database"}, "values": {"conductivity_W_per_m_K": null}, "ground_state": {"method": "r²SCAN", "program": "dft", "energy_above_hull_meV_per_atom": 38, "magnetic_order": "antiferromagnetic"}, "notes_on_the_results": {"notes": ["Those differ slightly, which adds to the error of any difference between the runs, and can by itself fail a check.", "The conductivity isn't settled, since at 300 K the calculated widths of its phonons are on average 18.4% of their frequencies, counting none as over 100%, and we trust this perturbation theory only up to 8%. The fitted force constants give no imaginary phonon.", "The solution itself came to 1.41 W/(m K), as a mean over directions. That and the figures below may be far off, and count as no values. In our tests, crystals that were too anharmonic mostly came out at 0.4 to 0.9 times their measured conductivities, but CuI at 4 times. The force constants were fitted to the forces in 40 randomly displaced supercells, with Born charges found by perturbation theory with PBEsol+U, on the crystal as relaxed in that, with a U of 2.4 eV on V.", "By direction, the solution came to 1.49 W/(m K) in the plane of a and b, and 1.26 along c.", "The forces are those of the antiferromagnetic state that was calculated, at 0 K. Its spins then have less symmetry than the crystal, so the fit averages the force constants over their domains, and misses the harmonic forces by 4.3%. Heat that the spins carry is left out, and so is their scattering of phonons. That scattering would lower the lattice's part, above all where the spins are disordered. In our test at 300 K, MnF₂, MnO and MnTe, and NiO and Fe₂O₃ with a U, came out at 0.7 to 1.4 times their measured conductivities, but Cr₂O₃ at 3.4 times.", "The heat capacity is 2.44 MJ/(m³ K). In displacements as large as classical thermal motion's, the cubic forces are 15% of the harmonic ones. The strongest bonds set that figure, which says little of a loosely held atom. Over all the modes, most of which carry little heat, the phonons' widths are on average 18.4% of their frequencies. Four-phonon collisions make 3% of the scattering of those that carry the heat.", "Half of the heat is carried by phonons below 67 cm⁻¹, and nine tenths below 323, in a spectrum that reaches 725. Half is carried by free paths of over 7.4 nm, in modes that hold 0.52% of the heat capacity. Half is carried by phonons that are faster than 3.3 km/s, and half by those that live longer than 1.6 ps. These medians follow whichever modes still carry the heat, so more scattering can raise them.", "By frequency, in steps of 50 cm⁻¹ from zero, the shares of the heat are 37, 34, 9, 5, 2, 1, 3, 2, 1 and 1%, with 5% above 500. By branch, counted from the lowest at each wavevector, the first 6 carry 11, 17, 22, 12, 9 and 7%, and the other 48 together 22%.", "These are the 8 modes with the largest shares of the heat on this mesh of 405 wavevectors, each with its number of equivalent wavevectors, its frequency, speed and lifetime, and their joint share: branch 3 at q = (0, 0, 1/5), ×2, 34 cm⁻¹, 5.0 km/s, 31 ps, 14.7%; branch 2 at q = (1/9, 0, 1/5), ×12, 35 cm⁻¹, 3.3 km/s, 5.8 ps, 7.1%; branch 4 at q = (1/9, 0, 1/5), ×12, 67 cm⁻¹, 6.1 km/s, 1.6 ps, 6.7%; branch 3 at q = (1/9, 0, 0), ×6, 61 cm⁻¹, 7.1 km/s, 1.2 ps, 4.3%; branch 5 at q = (1/9, 0, 2/5), ×12, 81 cm⁻¹, 4.7 km/s, 1.7 ps, 3.2%; branch 1 at q = (1/9, 0, 1/5), ×12, 34 cm⁻¹, 3.4 km/s, 2.2 ps, 2.9%; branch 5 at q = (0, 0, 2/5), ×2, 65 cm⁻¹, 4.3 km/s, 9.2 ps, 2.6%; branch 2 at q = (1/9, 0, 0), ×6, 31 cm⁻¹, 3.7 km/s, 2.6 ps, 2.5%. The modes nearest Γ also stand for the longer waves that the mesh misses, so their shares, and those of the lowest frequencies, depend on the mesh.", "It would be 2% higher without four-phonon scattering, the same with one isotope of each element, and the same by relaxation times, which treat every collision as resisting the flow. Tunnelling between modes gives 47% of it, or 0.67 W/(m K), which is left out of the shares of the heat above. Our own correction for the longest sound waves, which phono3py's mesh samples poorly, gives 9% of the conductivity. In grains of 100 nm, whose walls scatter every phonon, it is 1.28 W/(m K), or 91% as much. That includes 0.67 W/(m K) of tunnelling, which was calculated again with the walls' scattering added to the modes' widths. Of the heat in those grains, tunnelling aside, half is carried below 69 cm⁻¹ and nine tenths below 349, and the lowest three branches carry 42%. With tunnelling, the conductivity within such a grain is 1.45 W/(m K) along a, 1.45 along b and 0.96 along c. Tunnelling isn't calculated again for the mean values without four-phonon scattering and with one isotope of each element, but is held at 0.67 W/(m K).", "By the fitted force constants, the lowest optical mode at Γ is 71 cm⁻¹, moving the atoms mostly perpendicular to c, with 49% of its kinetic energy on Te, 35% on O and 16% on V; and the lowest mode of the waves that double the cell, at A, is 48 cm⁻¹, moving the atoms mostly perpendicular to c, with 43% of its kinetic energy on Te, 32% on O and 16% on V. A mode can be low because its atoms are heavy, so these shares needn't show which atom is held most loosely.", "At 300 K its phonons are strongly damped. Heat then also shifts their frequencies, which is left out, and can change the value by a third or more.", "A separate calculation of its harmonic spectrum, by frozen waves, found no imaginary mode at its own wavevectors.", "The remaining notes are on the crystal's structure and ground state.", "In its magnetic order, a distortion strains the crystal by up to 1.7% and shifts atoms by up to 0.05 Å, which is averaged out in the structure that is given.", "Without a U, the gap in r²SCAN of a compound with moments on an open d shell can be several times too narrow."]}, "run_times": {"this_property": ["Drawing of randomly displaced supercells: 3 s on 4 vCPUs (AMD EPYC).", "r²SCAN single point, 43 runs (spin-polarised): from 98 s (108 atoms, 2×2×2 k-mesh) to 8.1 min (180 atoms, 9 k-points) on 16 vCPUs (AMD EPYC), summing to 2.3 h.", "r²SCAN single point (180 atoms, 4 k-points, spin-polarised): 17 min on 16 vCPUs (AMD EPYC).", "PBEsol+U single point, 2 runs (36 atoms, 24 k-points, spin-polarised): 26 to 38 s each on 4 vCPUs (AMD EPYC).", "PBEsol+U single point (36 atoms, 90 k-points, spin-polarised): 26 s on 16 vCPUs (AMD EPYC).", "PBEsol+U search for the lowest filling of the orbitals (36 atoms, 6 k-points, spin-polarised, light settings): 2.5 min on 4 vCPUs (AMD EPYC).", "PBEsol+U relaxation (36 atoms, 24 k-points, spin-polarised, 8 steps): 40 s on 16 vCPUs (AMD EPYC).", "PBEsol+U single point with band energies, 3 runs (36 atoms, 90 k-points, spin-polarised): from 24 s (bands at 10 k-points) to 63 s (bands at 75 k-points) on 16 vCPUs (AMD EPYC), summing to 2.1 min.", "PBEsol+U DFPT permittivity and Born charges with their ground state (36 atoms, 54 k-points, further k-points of its own for the field's response, spin-polarised): 89 s on 16 vCPUs (AMD EPYC).", "phono3py and FourPhonon, phonon Boltzmann transport with three-phonon scattering and randomly sampled four-phonon processes, after a fit of force constants to given forces (18 atoms, 405 three-phonon q-points): 4.7 min on 16 vCPUs (Intel Xeon).", "Together these used 44 vCPU-hours."]}}